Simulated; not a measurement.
{"formula": "CdZn4Se4S", "space_group": "Imm2", "property": "point defect", "of": {"defect": "Li on Cd's site"}, "method": {"name": "r²SCAN supercell at one k-point, searched from several starting structures in PBEsol, corrected for its size, and set against HSE06's band edges", "program": "VASP 6.6.1, with our DFT code for the band edges and the permittivity, and pydefect 0.10.1 for the correction", "known_error": "Twenty-four acceptors' levels were 0.26 eV from measured ones on average, and mostly too deep, and localised holes were up to 0.8 eV too deep; formation energies were 0.5 eV off for Schottky and Frenkel pairs, nearly all in halides, and a like calculation of neutral oxygen vacancies was 0.8 eV off."}, "notes": ["Charges from +1 to −1 were calculated, in a supercell of 50 atoms whose images lie 9.9 Å apart. There, at one mean-value k-point, away from Γ, VASP relaxed ten defect structures with PBEsol, and then, with r²SCAN, the best at each charge that the defect held. A relaxation stops, often at its first step in the second functional, once it is predicted to gain under 4 meV more in the first or 8 meV in the second, and that gain is counted. One that runs out of steps may have up to 50 meV left. The size correction (after Kumagai and Oba) uses a static permittivity of 9.5.", "Only the nearest neighbours are listed, so longer bonds may be left out.", "The remaining notes are on the crystal's structure and ground state.", "The gap in r²SCAN is typically 20 to 30% too narrow, by our tests."], "caution": "Some of these results are doubtful; see the notes after them.", "values": {"host_band_gap_eV": 2.3, "stable_charges": [0, -1], "further_charges_may_be_stable": true, "transition_levels": [{"charges": "0/-1", "above_valence_band_eV": 0.22, "below_conduction_band_eV": 2.08}], "formation_energy_with_fermi_level_at_valence_band_top_eV": {"+1": 1.57, "0": 0.85, "-1": 1.08}, "formation_energy_with_fermi_level_in_mid_gap_eV": -0.07, "growth_for_these_energies": {"favours_the_defect": "most", "chemical_potentials_from_elements_at_0_K_eV": {"Li": -2.14, "Cd": -1.53}, "in_equilibrium_with": ["the phases into which the crystal would decompose, in its place", "elemental Se", "solid CdSe from the Materials Project", "solid Li₂Se from the Materials Project"]}, "unpaired_electrons": {"0": 1, "-1": 0}}, "structure": {"cell": {"a": 4.03, "b": 20.11, "c": 5.722}, "sites": [["Cd", "2a", 0, 0, 0], ["Zn", "4d", 0, 0.203, 0.0213], ["Zn", "4d", 0, 0.4007, 0.0198], ["Se", "4d", 0, 0.105, 0.2758], ["Se", "4d", 0, 0.3016, 0.2743], ["S", "2b", 0, 0.5, 0.2309]], "relaxed_in": "r²SCAN", "starting_structure": "a calculated one from the Materials Project"}, "ground_state": {"method": "r²SCAN", "program": "our DFT code", "energy_above_hull_meV_per_atom": 13, "magnetic_order": "none"}, "notes_on_the_results": {"notes": ["Aligned by the mean electrostatic potential, HSE06's valence-band top lies 0.34 eV below r²SCAN's, and its conduction-band bottom 0.21 eV above r²SCAN's, whose gap is 1.75 eV with the supercell's settings. Unless it is said below, a deep level stays put while those edges move, so its depth changes by that edge's shift.", "At the level (0/−1) the hole is localised on a single Se (one with 1 Li and 3 Zn neighbours), though it is at the point of spreading. Its energy is taken from the orbital that it empties, in the distorted cell with that orbital filled, since r²SCAN would spread it out, and moves with the valence-band top from r²SCAN to HSE06. In our tests holes that spread this far over their neighbours came out 0.2 to 0.3 eV too deep in a cell of the usual size. So this acceptor may really be shallow. It isn't known whether the defect can turn positive, since no starting structure put a second hole into the first one's distortion.", "At a charge of −1, it has 2 S at 2.44 Å and 2 Se at 2.55 Å, where Cd had 2 S at 2.54 Å and 2 Se at 2.64 Å. At a charge of 0 the defect has the localised hole. 47% of its orbital is on one Se, with 20% in all on three more Se nearby. The first Se's 3 bonds to Zn, of 2.42 Å, lengthen by between 0.06 and 0.12 Å, and its bond to Li, of 2.55 Å, lengthens by 0.43 Å. The Se moves 0.27 Å relative to those neighbours.", "At a charge of +1 it or the atoms near it can rearrange, but the best such structure that was found misses being stable by 0.72 eV where it comes nearest: it has 2 S at 2.40 Å and 2 Se at 2.41 Å, where Cd had 2 S at 2.54 Å and 2 Se at 2.64 Å, and lies 0.4 Å off the site, and 2 S atoms have moved 1.0 Å off their sites, and two S have formed a bond of 2.13 Å.", "These energies put the crystal 13 meV per atom above its competing phases of other formulas, which is within the functional's error, so it is taken as level with them, which narrows the chemical potentials' range or fixes them.", "The following capture's numbers are only for information, and aren't settled, since the carrier is loosely trapped, and in GaN such a one's emission came out 0.8 eV too low. At a charge of 0 the defect can capture an electron from the conduction-band bottom, which frees 2.08 eV. The atoms then move, by 3.3 amu^½ Å in mass-weighted distance, and give 0.50 eV to phonons, so the emission peaks at 1.58 eV. Of that relaxation, 0.10 eV is the correction for the cell's size, mostly for the ions' polarisation beyond it. The motion and its forces are only those within the cell. By the forces that set off that motion, the phonons' mean energy is 24 meV, and so the Huang–Rhys factor is 21. That makes the band 0.26 eV wide at half its height in the cold, and 0.39 eV at 300 K. The two states' parabolas cross 1.2 eV up, which is the classical barrier to capture without light. Any error in HSE06's gap passes into these energies.", "With the Fermi level less than 1.22 eV below the conduction-band bottom its energy is below zero, so it would form until it had pushed the Fermi level back."]}, "run_times": {"this_property": ["Our DFT code, r²SCAN single point (10 atoms, 40 k-points): 6 s on 4 vCPUs (AMD EPYC 9R45).", "Our DFT code, HSE06 single point (10 atoms, 48 k-points): 54 s on 16 vCPUs (Intel Xeon).", "Our DFT code, r²SCAN single point with band energies (10 atoms, 100 k-points, bands at 4 k-points): 33 s on 4 vCPUs (Intel Xeon Platinum 8259CL).", "Our DFT code, r²SCAN DFPT Γ-point phonons, permittivity and Born charges with their ground state (10 atoms, 60 k-points, 405-point k-mesh for the density and further k-points of its own for the field's response): 6.5 min on 4 vCPUs (Intel Xeon 6975P-C).", "pydefect, finite-size charge corrections, 13 runs: 2 to 3 s each on 4 vCPUs (AMD EPYC), summing to 31 s.", "Its runs, timed or not, include those on the perfect crystal, and any on an element, but not those behind its hull of competing phases."]}}